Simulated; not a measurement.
{"formula": "BaSnO3", "space_group": "Pm-3m", "property": "sound speeds, the Debye temperature, and rough estimates of the thermal conductivity", "method": {"name": "Christoffel's equation for sound, starting from the crystal as relaxed in r²SCAN+D4", "program": "dft", "run_in": "r²SCAN+D4", "by_quantity": ["Debye temperature, longitudinal speed of sound, transverse speed of sound: r²SCAN+D4, from the elastic constants"], "in_general": "The elastic constants, from strained cells in the ground state's own method, give the speeds and the Debye temperature. Cahill's model gives the conductivity of a glass, and Slack's formula a rough one for the crystal, with no scattering calculated and the anharmonicity guessed from Poisson's ratio. In our test on 51 measured crystals, with r²SCAN's elastic constants, Slack's was typically off by a factor of 2.6, either way. The ground state's own program gives the stresses. Our own scripts fit the elastic constants to them, and apply the published formulas."}, "structure": {"cell": {"a": 4.123}, "sites": [["Ba", "1a", 0, 0, 0], ["Sn", "1b", 0.5, 0.5, 0.5], ["O", "3c", 0, 0.5, 0.5]], "relaxed_in": "r²SCAN+D4", "starting_structure": "a measured one from the Crystallography Open Database"}, "values": {"longitudinal_sound_speed_of_a_polycrystal_in_km/s": 6.46, "shear_sound_speed_of_a_polycrystal_in_km/s": 3.81, "Debye_mean_of_the_sound_speeds_in_km/s": 4.22, "highest_sound_speed_in_any_direction_in_km/s": 6.47, "lowest_sound_speed_in_any_direction_in_km/s": 3.78, "acoustic_impedance_of_a_polycrystal_in_MRayl": 46.5, "Debye_temperature_from_the_elastic_constants_in_K": 521, "least_lattice_thermal_conductivity_at_300_K_by_Cahill's_model_in_W/(m_K)": 1.13, "lattice_thermal_conductivity_at_300_K_by_Slack's_formula_in_W/(m_K)": 37.6}, "notes_on_the_results": {"notes": ["Sound, from the elastic constants by the DFT code's r²SCAN+D4: in a polycrystal 6.46 km/s lengthwise and 3.81 in shear, from a bulk modulus of 161 GPa, a shear modulus of 104 GPa and a density of 7.20 g/cm³. Its acoustic impedance is 46.5 MRayl.", "The three waves' speeds in km/s are 6.44, 3.82 and 3.82 along a. Over all directions they range from 3.78 to 6.47.", "Debye temperature: 521 K, from a mean speed of 4.22 km/s, which is over the single crystal's directions and weights the slowest waves most.", "Cahill's model gives 1.13 W/(m K) at 300 K for the conductivity that its lattice would have as a glass, which is roughly the least that it could have.", "Slack's formula gives 38 W/(m K) at 300 K, for 5 atoms in the primitive cell and a Grüneisen parameter of 1.43, which is only guessed from Poisson's ratio, 0.23. No scattering of phonons was calculated.", "A scan of these strained cells with the program dftd4 found no sharp step in D4."]}, "run_times": {"this_calculation": ["r²SCAN+D4 relaxation in a fixed cell for the elastic constants, 3 runs (5 atoms, 256 k-points, 1 step): 4 to 8 s each on 4 vCPUs (Intel Xeon), summing to 20 s.", "dftd4, D4 dispersion coefficients under strain (5 atoms): 1 s on 4 vCPUs (AMD EPYC).", "Together these used 84 vCPU-seconds."]}}